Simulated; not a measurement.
{"material": "amorphous Zn₀.₈Ga₀.₂O₁.₁ on GaN", "family": "amorphous insulators on GaN and silicon carbide", "design": {"channel": "GaN", "host": "Zn", "guest": "Ga", "share": 0.2, "nitrogen": 0}, "what": "one periodic stack of amorphous Zn₀.₈Ga₀.₂O₁.₁ and GaN(0001), with two interfaces", "formula": "Ga134Zn56H18N120O86", "method": "Quenched from the melt with the learned potential PET-MAD, and partly relaxed in r²SCAN with the channel's inner planes held. The barriers use this stack's line-up, HSE06 edges for the channel, and dielectric-dependent PBE0 edges for the vibrating glass. The channel is two mirrored halves, whose backs are capped with hydrogen and face each other across a gap.", "check_against_measurements": {"summary": "Barriers for holes were compared with 18 photoemission values from three groups, mostly of simple oxides on GaN. A change of insulator within one group's values was 0.63 eV off, against 1.03 eV for predicting no change, but among the metal oxides alone it was hardly better than predicting no change. Barriers for electrons failed the same check (1.6 eV off, no better than no change), and oxynitrides, the interface's own dipole and the other properties are unchecked.", "properties": {"barrier for holes": {"bar": "missed, with an error in a change of 0.63 eV, where 0.5 was allowed and predicting no change gives 1.03", "least_change_taken_as_resolved": "0.65 eV"}}, "failed": {"barrier for electrons": "an error in a change of 1.63 eV, against a bar of 0.50 and 1.60 for predicting no change"}}, "known_limit": "Against 12 measured cases on GaN and SiC, ten of this method's conduction edges were within about 0.8 eV, as often high as low. MgO's was about 3 eV too low, and that of an oxide of Al and Ti 1.5 eV too high. So a change in the barrier for electrons between insulators was no better than predicting none.", "caveats": ["By our own rule, a cell is partly crystallised if its cations' strongest Bragg peak is over half a perfect crystal's. Glassy ones have 0.15 to 0.4 of it, and some lie between.", "The hybrid's gaps of these glasses can miss those of real films by about 2 eV either way. Silica's is 9.9 eV against a measured 8.9 (Afanas'ev and Stesmans, 2000), and MgO's barriers on GaN are 2.3 eV for holes and 0.1 for electrons, against a measured 1.2 and 2.8 (Supardan and colleagues, 2019)."], "against_photoemission": "This very pair wasn't compared. In the check's ZnO on GaN, the barrier for holes is 0.71 eV below one group's measured value. This design may miss by another amount.", "quench_ps": 14.7, "partly_crystallised": false, "strongest_bragg_peak_of_the_cations": 0.244, "barriers_ev": {"electrons": -0.288, "holes": 0.56}, "r2scan_gap_at_one_k_point_ev": 2.069, "largest_force_left_ev_angstrom": 0.152, "structure_from_learned_potential": {"lattice_angstrom": [[9.567, 5.524, 0.0], [-9.567, 5.524, 0.0], [0.0, 0.0, 48.974]], "sites_fractional": [["Ga", 0.001, 0.5013, 0.573], ["Ga", 0.1688, 0.8337, 0.5728], ["Ga", 0.0023, 0.001, 0.5743], ["Ga", 0.1686, 0.3404, 0.5729], ["Ga", 0.3375, 0.6716, 0.5743], ["Ga", 0.334, 0.166, 0.574], ["Ga", 0.499, 0.5007, 0.5704], ["Ga", 0.6691, 0.8327, 0.5718], ["Ga", 0.5059, 0.004, 0.5723], ["Ga", 0.6691, 0.3345, 0.5727], ["Ga", 0.8321, 0.6663, 0.5711], ["Ga", 0.841, 0.1726, 0.5723], ["N", 0.1689, 0.6678, 0.5602], ["N", 0.3353, 0.0015, 0.5601], ["N", 0.1681, 0.1693, 0.5613], ["N", 0.3338, 0.5044, 0.5593], ["N", 0.5034, 0.8358, 0.5598], ["N", 0.4995, 0.3312, 0.56], ["N", 0.6671, 0.6665, 0.5583], ["N", 0.8374, 0.002, 0.5602], ["N", 0.6724, 0.1702, 0.5595], ["N", 0.8346, 0.5009, 0.5594], ["N", 0.0015, 0.8353, 0.5602], ["N", 0.0038, 0.3381, 0.5589], ["Ga", 0.1671, 0.6665, 0.5203], ["Ga", 0.3336, 0.0004, 0.5201], ["Ga", 0.1669, 0.167, 0.5206], ["Ga", 0.3328, 0.5008, 0.5198], ["Ga", 0.5, 0.8332, 0.52], ["Ga", 0.4998, 0.3324, 0.5199], ["Ga", 0.6668, 0.6668, 0.5191], ["Ga", 0.8342, 0.0004, 0.5201], ["Ga", 0.6676, 0.1671, 0.5198], ["Ga", 0.8336, 0.4997, 0.5198], ["Ga", 0.0005, 0.8341, 0.5201], ["Ga", 0.0005, 0.3341, 0.5196], ["N", 0.0, 0.5, 0.5068], ["N", 0.1667, 0.8333, 0.5068], ["N", 0.0, 0.0, 0.5068], ["N", 0.1667, 0.3333, 0.5068], ["N", 0.3333, 0.6667, 0.5068], ["N", 0.3333, 0.1667, 0.5068], ["N", 0.5, 0.5, 0.5068], ["N", 0.6667, 0.8333, 0.5068], ["N", 0.5, 0.0, 0.5068], ["N", 0.6667, 0.3333, 0.5068], ["N", 0.8333, 0.6667, 0.5068], ["N", 0.8333, 0.1667, 0.5068], ["Ga", 0.0, 0.5, 0.4668], ["Ga", 0.1667, 0.8333, 0.4668], ["Ga", 0.0, 0.0, 0.4668], ["Ga", 0.1667, 0.3333, 0.4668], ["Ga", 0.3333, 0.6667, 0.4668], ["Ga", 0.3333, 0.1667, 0.4668], ["Ga", 0.5, 0.5, 0.4668], ["Ga", 0.6667, 0.8333, 0.4668], ["Ga", 0.5, 0.0, 0.4668], ["Ga", 0.6667, 0.3333, 0.4668], ["Ga", 0.8333, 0.6667, 0.4668], ["Ga", 0.8333, 0.1667, 0.4668], ["N", 0.1667, 0.6667, 0.4538], ["N", 0.3333, 1.0, 0.4538], ["N", 0.1667, 0.1667, 0.4538], ["N", 0.3333, 0.5, 0.4538], ["N", 0.5, 0.8333, 0.4538], ["N", 0.5, 0.3333, 0.4538], ["N", 0.6667, 0.6667, 0.4538], ["N", 0.8333, 1.0, 0.4538], ["N", 0.6667, 0.1667, 0.4538], ["N", 0.8333, 0.5, 0.4538], ["N", 0.0, 0.8333, 0.4538], ["N", 1.0, 0.3333, 0.4538], ["Ga", 0.1667, 0.6667, 0.4138], ["Ga", 0.3333, 1.0, 0.4138], ["Ga", 0.1667, 0.1667, 0.4138], ["Ga", 0.3333, 0.5, 0.4138], ["Ga", 0.5, 0.8333, 0.4138], ["Ga", 0.5, 0.3333, 0.4138], ["Ga", 0.6667, 0.6667, 0.4138], ["Ga", 0.8333, 1.0, 0.4138], ["Ga", 0.6667, 0.1667, 0.4138], ["Ga", 0.8333, 0.5, 0.4138], ["Ga", 0.0, 0.8333, 0.4138], ["Ga", 1.0, 0.3333, 0.4138], ["N", 0.0, 0.5, 0.4007], ["N", 0.1667, 0.8333, 0.4007], ["N", 0.0, 0.0, 0.4007], ["N", 0.1667, 0.3333, 0.4007], ["N", 0.3333, 0.6667, 0.4007], ["N", 0.3333, 0.1667, 0.4007], ["N", 0.5, 0.5, 0.4007], ["N", 0.6667, 0.8333, 0.4007], ["N", 0.5, 0.0, 0.4007], ["N", 0.6667, 0.3333, 0.4007], ["N", 0.8333, 0.6667, 0.4007], ["N", 0.8333, 0.1667, 0.4007], ["Ga", 0.0, 0.5, 0.3608], ["Ga", 0.1667, 0.8333, 0.3608], ["Ga", 0.0, 0.0, 0.3608], ["Ga", 0.1667, 0.3333, 0.3608], ["Ga", 0.3333, 0.6667, 0.3608], ["Ga", 0.3333, 0.1667, 0.3608], ["Ga", 0.5, 0.5, 0.3608], ["Ga", 0.6667, 0.8333, 0.3608], ["Ga", 0.5, 0.0, 0.3608], ["Ga", 0.6667, 0.3333, 0.3608], ["Ga", 0.8333, 0.6667, 0.3608], ["Ga", 0.8333, 0.1667, 0.3608], ["N", 0.1667, 0.6667, 0.3477], ["N", 0.3333, 1.0, 0.3477], ["N", 0.1667, 0.1667, 0.3477], ["N", 0.3333, 0.5, 0.3477], ["N", 0.5, 0.8333, 0.3477], ["N", 0.5, 0.3333, 0.3477], ["N", 0.6667, 0.6667, 0.3477], ["N", 0.8333, 1.0, 0.3477], ["N", 0.6667, 0.1667, 0.3477], ["N", 0.8333, 0.5, 0.3477], ["N", 0.0, 0.8333, 0.3477], ["N", 1.0, 0.3333, 0.3477], ["H", 0.3333, 1.0, 0.3269], ["H", 0.1667, 0.1667, 0.3269], ["H", 0.3333, 0.5, 0.3269], ["H", 0.5, 0.8333, 0.3269], ["H", 0.6667, 0.6667, 0.3269], ["H", 0.6667, 0.1667, 0.3269], ["H", 0.8333, 0.5, 0.3269], ["H", 0.0, 0.8333, 0.3269], ["H", 1.0, 0.3333, 0.3269], ["Ga", 0.0048, 0.4997, 1.0], ["Ga", 0.1665, 0.8297, 0.9996], ["Ga", 0.9942, 0.9928, 0.0007], ["Ga", 0.1648, 0.3282, 0.9987], ["Ga", 0.3319, 0.6678, 0.9983], ["Ga", 0.3318, 0.1643, 0.9994], ["Ga", 0.5008, 0.4996, 0.0007], ["Ga", 0.6624, 0.8289, 0.0013], ["Ga", 0.5027, 0.0002, 0.001], ["Ga", 0.6678, 0.3339, 0.0023], ["Ga", 0.8351, 0.6683, 0.0002], ["Ga", 0.8356, 0.1665, 0.0003], ["N", 0.168, 0.6656, 0.0132], ["N", 0.3322, 0.9985, 0.0126], ["N", 0.1638, 0.1622, 0.0124], ["N", 0.3313, 0.4987, 0.0115], ["N", 0.496, 0.8306, 0.0136], ["N", 0.4979, 0.3315, 0.0133], ["N", 0.6666, 0.6638, 0.0137], ["N", 0.8307, 0.9974, 0.0135], ["N", 0.6694, 0.1675, 0.0138], ["N", 0.8373, 0.5014, 0.013], ["N", 0.0017, 0.8317, 0.0135], ["N", 0.0032, 0.3326, 0.0132], ["Ga", 0.1673, 0.6667, 0.0528], ["Ga", 0.3329, 0.9997, 0.0527], ["Ga", 0.1664, 0.1663, 0.0526], ["Ga", 0.3327, 0.5001, 0.0522], ["Ga", 0.4989, 0.8325, 0.0531], ["Ga", 0.4993, 0.3329, 0.0532], ["Ga", 0.6669, 0.6663, 0.0533], ["Ga", 0.8331, 0.9999, 0.0531], ["Ga", 0.6674, 0.1665, 0.0533], ["Ga", 0.8347, 0.5008, 0.0529], ["Ga", 0.0005, 0.8331, 0.0531], ["Ga", 0.0007, 0.3333, 0.0529], ["N", 0.0, 0.5, 0.0661], ["N", 0.1667, 0.8333, 0.0661], ["N", 0.0, 0.0, 0.0661], ["N", 0.1667, 0.3333, 0.0661], ["N", 0.3333, 0.6667, 0.0661], ["N", 0.3333, 0.1667, 0.0661], ["N", 0.5, 0.5, 0.0661], ["N", 0.6667, 0.8333, 0.0661], ["N", 0.5, 0.0, 0.0661], ["N", 0.6667, 0.3333, 0.0661], ["N", 0.8333, 0.6667, 0.0661], ["N", 0.8333, 0.1667, 0.0661], ["Ga", 0.0, 0.5, 0.1061], ["Ga", 0.1667, 0.8333, 0.1061], ["Ga", 0.0, 0.0, 0.1061], ["Ga", 0.1667, 0.3333, 0.1061], ["Ga", 0.3333, 0.6667, 0.1061], ["Ga", 0.3333, 0.1667, 0.1061], ["Ga", 0.5, 0.5, 0.1061], ["Ga", 0.6667, 0.8333, 0.1061], ["Ga", 0.5, 0.0, 0.1061], ["Ga", 0.6667, 0.3333, 0.1061], ["Ga", 0.8333, 0.6667, 0.1061], ["Ga", 0.8333, 0.1667, 0.1061], ["N", 0.1667, 0.6667, 0.1191], ["N", 0.3333, 1.0, 0.1191], ["N", 0.1667, 0.1667, 0.1191], ["N", 0.3333, 0.5, 0.1191], ["N", 0.5, 0.8333, 0.1191], ["N", 0.5, 0.3333, 0.1191], ["N", 0.6667, 0.6667, 0.1191], ["N", 0.8333, 1.0, 0.1191], ["N", 0.6667, 0.1667, 0.1191], ["N", 0.8333, 0.5, 0.1191], ["N", 0.0, 0.8333, 0.1191], ["N", 1.0, 0.3333, 0.1191], ["Ga", 0.1667, 0.6667, 0.1591], ["Ga", 0.3333, 1.0, 0.1591], ["Ga", 0.1667, 0.1667, 0.1591], ["Ga", 0.3333, 0.5, 0.1591], ["Ga", 0.5, 0.8333, 0.1591], ["Ga", 0.5, 0.3333, 0.1591], ["Ga", 0.6667, 0.6667, 0.1591], ["Ga", 0.8333, 1.0, 0.1591], ["Ga", 0.6667, 0.1667, 0.1591], ["Ga", 0.8333, 0.5, 0.1591], ["Ga", 0.0, 0.8333, 0.1591], ["Ga", 1.0, 0.3333, 0.1591], ["N", 0.0, 0.5, 0.1722], ["N", 0.1667, 0.8333, 0.1722], ["N", 0.0, 0.0, 0.1722], ["N", 0.1667, 0.3333, 0.1722], ["N", 0.3333, 0.6667, 0.1722], ["N", 0.3333, 0.1667, 0.1722], ["N", 0.5, 0.5, 0.1722], ["N", 0.6667, 0.8333, 0.1722], ["N", 0.5, 0.0, 0.1722], ["N", 0.6667, 0.3333, 0.1722], ["N", 0.8333, 0.6667, 0.1722], ["N", 0.8333, 0.1667, 0.1722], ["Ga", 0.0, 0.5, 0.2121], ["Ga", 0.1667, 0.8333, 0.2121], ["Ga", 0.0, 0.0, 0.2121], ["Ga", 0.1667, 0.3333, 0.2121], ["Ga", 0.3333, 0.6667, 0.2121], ["Ga", 0.3333, 0.1667, 0.2121], ["Ga", 0.5, 0.5, 0.2121], ["Ga", 0.6667, 0.8333, 0.2121], ["Ga", 0.5, 0.0, 0.2121], ["Ga", 0.6667, 0.3333, 0.2121], ["Ga", 0.8333, 0.6667, 0.2121], ["Ga", 0.8333, 0.1667, 0.2121], ["N", 0.1667, 0.6667, 0.2252], ["N", 0.3333, 1.0, 0.2252], ["N", 0.1667, 0.1667, 0.2252], ["N", 0.3333, 0.5, 0.2252], ["N", 0.5, 0.8333, 0.2252], ["N", 0.5, 0.3333, 0.2252], ["N", 0.6667, 0.6667, 0.2252], ["N", 0.8333, 1.0, 0.2252], ["N", 0.6667, 0.1667, 0.2252], ["N", 0.8333, 0.5, 0.2252], ["N", 0.0, 0.8333, 0.2252], ["N", 1.0, 0.3333, 0.2252], ["H", 0.3333, 1.0, 0.246], ["H", 0.1667, 0.1667, 0.246], ["H", 0.3333, 0.5, 0.246], ["H", 0.5, 0.8333, 0.246], ["H", 0.6667, 0.6667, 0.246], ["H", 0.6667, 0.1667, 0.246], ["H", 0.8333, 0.5, 0.246], ["H", 0.0, 0.8333, 0.246], ["H", 1.0, 0.3333, 0.246], ["Zn", 0.5405, 0.2754, 0.7196], ["O", 0.139, 0.7102, 0.8093], ["O", 0.5042, 0.6939, 0.8068], ["Zn", 0.4082, 0.7775, 0.7388], ["Zn", 0.7229, 0.3081, 0.7914], ["Ga", 0.8264, 0.4959, 0.6319], ["O", 0.808, 0.1624, 0.706], ["O", 0.1938, 0.4807, 0.7986], ["O", 0.1686, 0.5254, 0.6548], ["O", 0.7909, 0.4575, 0.8684], ["O", 0.3043, 0.8854, 0.7594], ["O", 0.6825, 0.8202, 0.6093], ["Zn", 0.6116, 0.0039, 0.8459], ["Zn", 0.3264, 0.6359, 0.8946], ["O", 0.501, 0.1495, 0.9093], ["Zn", 0.4912, 0.4714, 0.8911], ["Zn", 0.4971, 0.3421, 0.627], ["O", 0.8363, 0.6779, 0.9625], ["Zn", 0.5261, 0.3938, 0.7693], ["O", 0.4055, 0.9333, 0.8463], ["O", 0.8203, 0.6598, 0.6093], ["Zn", 0.5096, 0.8499, 0.6338], ["Zn", 0.8073, 0.6035, 0.8939], ["O", 0.7989, 0.497, 0.8108], ["Zn", 0.1224, 0.762, 0.7372], ["Zn", 0.8316, 0.334, 0.9502], ["O", 0.3523, 0.8722, 0.6547], ["O", 0.329, 0.6805, 0.9598], ["O", 0.3304, 0.1622, 0.6132], ["Zn", 0.501, 0.6712, 0.9459], ["O", 0.1139, 0.1383, 0.7721], ["O", 0.1685, 0.3559, 0.6107], ["O", 0.8426, 0.9017, 0.6729], ["O", 0.3365, 0.1761, 0.9611], ["O", 0.6664, 0.5056, 0.6489], ["Zn", 0.8382, 0.2888, 0.842], ["Ga", 0.5216, 0.6746, 0.8434], ["O", 0.8455, 0.7888, 0.8941], ["O", 0.8575, 0.1779, 0.9628], ["O", 0.3463, 0.6861, 0.6119], ["O", 0.0121, 0.4433, 0.8496], ["O", 0.9869, 0.6585, 0.9203], ["Zn", 0.8111, 0.324, 0.6897], ["Zn", 0.6472, 0.7852, 0.684], ["Zn", 0.1897, 0.2748, 0.6835], ["O", 0.2331, 0.0191, 0.8696], ["Zn", 0.3162, 0.1176, 0.9035], ["Ga", 0.6505, 0.2877, 0.8884], ["O", 0.1754, 0.263, 0.8421], ["O", 0.011, 0.2056, 0.9058], ["Zn", 0.5096, 0.178, 0.9478], ["Zn", 0.2625, 0.8542, 0.8782], ["O", 0.722, 0.1615, 0.8709], ["Zn", 0.0809, 0.5407, 0.7839], ["O", 0.6689, 0.3352, 0.6108], ["O", 0.4406, 0.6374, 0.7552], ["O", 0.5092, 0.5077, 0.962], ["O", 0.141, 0.5194, 0.9118], ["O", 0.8458, 0.9451, 0.7349], ["Zn", 0.1681, 0.1925, 0.6288], ["Zn", 0.6904, 0.8218, 0.8926], ["O", 0.1362, 0.1116, 0.7054], ["O", 0.496, 0.5035, 0.6078], ["Zn", 0.1835, 0.6902, 0.6345], ["O", 0.8663, 0.1848, 0.6097], ["Zn", 0.217, 0.1923, 0.7393], ["O", 0.4995, 0.6461, 0.9068], ["O", 0.7087, 0.1543, 0.8167], ["O", 0.7945, 0.9349, 0.7891], ["Zn", 0.6487, 0.4441, 0.8394], ["Ga", 0.4731, 0.0519, 0.7531], ["O", 0.1485, 0.8032, 0.962], ["Zn", 0.4244, 0.8792, 0.9405], ["O", 0.3052, 0.7916, 0.9112], ["O", 0.0209, 0.4873, 0.9621], ["Zn", 0.1734, 0.4329, 0.8376], ["O", 0.1684, 0.8381, 0.6107], ["O", 0.9586, 0.7531, 0.7156], ["O", 0.5161, 0.0185, 0.6096], ["O", 0.6305, 0.8483, 0.8572], ["O", 0.5283, 0.2528, 0.8546], ["Zn", 0.0356, 0.8746, 0.8828], ["O", 0.4134, 0.3342, 0.734], ["Zn", 0.1272, 0.1153, 0.9438], ["Ga", 0.3708, 0.5378, 0.788], ["Ga", 0.8231, 0.156, 0.9006], ["O", 0.255, 0.7276, 0.711], ["Zn", 0.2946, 0.7448, 0.8308], ["Ga", 0.0112, 0.3552, 0.6331], ["O", 0.006, 0.9976, 0.6137], ["O", 0.6869, 0.5965, 0.7639], ["O", 0.5581, 0.8645, 0.7077], ["Zn", 0.9652, 0.9337, 0.7043], ["Zn", 0.9939, 0.8187, 0.6271], ["O", 0.2538, 0.4464, 0.7053], ["O", 0.3305, 0.6201, 0.8538], ["O", 0.0016, 0.8393, 0.7758], ["O", 0.9696, 0.9652, 0.9627], ["Zn", 0.0733, 0.3548, 0.9347], ["O", 0.6346, 0.4465, 0.9101], ["Zn", 0.2266, 0.2119, 0.8065], ["O", 0.5621, 0.5424, 0.855], ["O", 0.6062, 0.9937, 0.7573], ["O", 0.2884, 0.0723, 0.81], ["O", 0.9883, 0.4942, 0.6108], ["Zn", 0.7712, 0.0958, 0.7843], ["O", 0.5323, 0.6687, 0.6525], ["O", 0.5177, 0.0233, 0.964], ["Zn", 0.3355, 0.5199, 0.6331], ["O", 0.6719, 0.3432, 0.9642], ["O", 0.3172, 0.303, 0.905], ["Zn", 0.8043, 0.9881, 0.9494], ["Zn", 0.6933, 0.1697, 0.6283], ["Ga", 0.1391, 0.6505, 0.939], ["O", 0.8369, 0.3442, 0.6512], ["O", 0.1195, 0.972, 0.9195], ["Zn", 0.427, 0.5157, 0.7251], ["Ga", 0.7151, 0.0037, 0.7269], ["Zn", 0.8298, 0.9951, 0.6271], ["Zn", 0.3598, 0.3524, 0.9438], ["O", 0.1731, 0.3037, 0.9602], ["Ga", 0.948, 0.9707, 0.7683], ["O", 0.9793, 0.6639, 0.6504], ["Zn", 0.9772, 0.5985, 0.8353], ["Ga", 0.1787, 0.55, 0.6933], ["Ga", 0.6518, 0.6494, 0.6263], ["O", 0.7329, 0.4134, 0.7157], ["Zn", 0.6491, 0.7507, 0.7774], ["O", 0.3488, 0.3509, 0.6553], ["O", 0.0676, 0.7189, 0.867], ["Zn", 0.9897, 0.5151, 0.888], ["O", 0.9913, 0.5913, 0.7582], ["O", 0.6864, 0.0122, 0.6498], ["Zn", 0.1534, 0.2398, 0.8796], ["O", 0.7238, 0.9814, 0.9145], ["O", 0.6047, 0.6075, 0.7047], ["O", 0.8667, 0.2954, 0.7704], ["Zn", 0.3443, 0.9955, 0.6269], ["O", 0.8229, 0.3204, 0.9115], ["Ga", 0.3754, 0.0904, 0.8424], ["Zn", 0.7557, 0.6077, 0.7253], ["Zn", 0.9662, 0.6379, 0.6879], ["Zn", 0.1849, 0.8936, 0.7922], ["Zn", 0.6856, 0.5146, 0.9468], ["Zn", 0.8682, 0.6415, 0.7807], ["Zn", 0.4168, 0.9183, 0.6913], ["Ga", 0.9992, 0.8096, 0.9426], ["O", 0.4634, 0.0785, 0.7154], ["Zn", 0.8885, 0.4073, 0.7391], ["O", 0.3942, 0.3891, 0.7945], ["O", 0.9942, 0.488, 0.7031], ["O", 0.5578, 0.233, 0.7673], ["O", 0.0332, 0.2207, 0.6558], ["Zn", 0.5157, 0.4916, 0.6738], ["O", 0.647, 0.8258, 0.9644], ["Zn", 0.856, 0.0883, 0.6748]]}, "structure_after_r2scan": {"lattice_angstrom": [[9.567, 5.524, 0.0], [-9.567, 5.524, 0.0], [0.0, 0.0, 48.974]], "sites_fractional": [["Ga", 0.9986, 0.5003, 0.5731], ["Ga", 0.1661, 0.8326, 0.5727], ["Ga", 0.9999, 0.0003, 0.5745], ["Ga", 0.1664, 0.3398, 0.5729], ["Ga", 0.3352, 0.6709, 0.5743], ["Ga", 0.3317, 0.1651, 0.5739], ["Ga", 0.4968, 0.5, 0.5704], ["Ga", 0.6672, 0.832, 0.572], ["Ga", 0.5035, 0.0031, 0.5722], ["Ga", 0.6667, 0.3336, 0.5727], ["Ga", 0.8299, 0.6654, 0.5713], ["Ga", 0.8388, 0.1715, 0.5724], ["N", 0.1667, 0.667, 0.5602], ["N", 0.3331, 0.0007, 0.56], ["N", 0.166, 0.1687, 0.5613], ["N", 0.3318, 0.5038, 0.5593], ["N", 0.5018, 0.8351, 0.5598], ["N", 0.4975, 0.3307, 0.5599], ["N", 0.6653, 0.6659, 0.5584], ["N", 0.8354, 0.0013, 0.5603], ["N", 0.6704, 0.1696, 0.5595], ["N", 0.8326, 0.5003, 0.5594], ["N", 0.9992, 0.8347, 0.5602], ["N", 0.0017, 0.3374, 0.559], ["Ga", 0.1669, 0.6665, 0.5203], ["Ga", 0.3334, 0.0003, 0.5201], ["Ga", 0.1666, 0.167, 0.5207], ["Ga", 0.3325, 0.5009, 0.5198], ["Ga", 0.4999, 0.8332, 0.5201], ["Ga", 0.4996, 0.3324, 0.52], ["Ga", 0.6667, 0.6669, 0.5192], ["Ga", 0.834, 0.0004, 0.5202], ["Ga", 0.6675, 0.1672, 0.5199], ["Ga", 0.8335, 0.4998, 0.5198], ["Ga", 0.0002, 0.834, 0.5201], ["Ga", 0.0004, 0.3341, 0.5197], ["N", 0.0, 0.5, 0.5068], ["N", 0.1667, 0.8333, 0.5068], ["N", 0.0, 0.0, 0.5068], ["N", 0.1667, 0.3333, 0.5068], ["N", 0.3333, 0.6667, 0.5068], ["N", 0.3333, 0.1667, 0.5068], ["N", 0.5, 0.5, 0.5068], ["N", 0.6667, 0.8333, 0.5068], ["N", 0.5, 0.0, 0.5068], ["N", 0.6667, 0.3333, 0.5068], ["N", 0.8333, 0.6667, 0.5068], ["N", 0.8333, 0.1667, 0.5068], ["Ga", 0.0, 0.5, 0.4668], ["Ga", 0.1667, 0.8333, 0.4668], ["Ga", 0.0, 0.0, 0.4668], ["Ga", 0.1667, 0.3333, 0.4668], ["Ga", 0.3333, 0.6667, 0.4668], ["Ga", 0.3333, 0.1667, 0.4668], ["Ga", 0.5, 0.5, 0.4668], ["Ga", 0.6667, 0.8333, 0.4668], ["Ga", 0.5, 0.0, 0.4668], ["Ga", 0.6667, 0.3333, 0.4668], ["Ga", 0.8333, 0.6667, 0.4668], ["Ga", 0.8333, 0.1667, 0.4668], ["N", 0.1667, 0.6667, 0.4538], ["N", 0.3333, 1.0, 0.4538], ["N", 0.1667, 0.1667, 0.4538], ["N", 0.3333, 0.5, 0.4538], ["N", 0.5, 0.8333, 0.4538], ["N", 0.5, 0.3333, 0.4538], ["N", 0.6667, 0.6667, 0.4538], ["N", 0.8333, 1.0, 0.4538], ["N", 0.6667, 0.1667, 0.4538], ["N", 0.8333, 0.5, 0.4538], ["N", 0.0, 0.8333, 0.4538], ["N", 1.0, 0.3333, 0.4538], ["Ga", 0.1667, 0.6667, 0.4138], ["Ga", 0.3333, 1.0, 0.4138], ["Ga", 0.1667, 0.1667, 0.4138], ["Ga", 0.3333, 0.5, 0.4138], ["Ga", 0.5, 0.8333, 0.4138], ["Ga", 0.5, 0.3333, 0.4138], ["Ga", 0.6667, 0.6667, 0.4138], ["Ga", 0.8333, 1.0, 0.4138], ["Ga", 0.6667, 0.1667, 0.4138], ["Ga", 0.8333, 0.5, 0.4138], ["Ga", 0.0, 0.8333, 0.4138], ["Ga", 1.0, 0.3333, 0.4138], ["N", 0.0, 0.5, 0.4007], ["N", 0.1667, 0.8333, 0.4007], ["N", 0.0, 0.0, 0.4007], ["N", 0.1667, 0.3333, 0.4007], ["N", 0.3333, 0.6667, 0.4007], ["N", 0.3333, 0.1667, 0.4007], ["N", 0.5, 0.5, 0.4007], ["N", 0.6667, 0.8333, 0.4007], ["N", 0.5, 0.0, 0.4007], ["N", 0.6667, 0.3333, 0.4007], ["N", 0.8333, 0.6667, 0.4007], ["N", 0.8333, 0.1667, 0.4007], ["Ga", 0.0, 0.5, 0.3608], ["Ga", 0.1667, 0.8333, 0.3608], ["Ga", 0.0, 0.0, 0.3608], ["Ga", 0.1667, 0.3333, 0.3608], ["Ga", 0.3333, 0.6667, 0.3608], ["Ga", 0.3333, 0.1667, 0.3608], ["Ga", 0.5, 0.5, 0.3608], ["Ga", 0.6667, 0.8333, 0.3608], ["Ga", 0.5, 0.0, 0.3608], ["Ga", 0.6667, 0.3333, 0.3608], ["Ga", 0.8333, 0.6667, 0.3608], ["Ga", 0.8333, 0.1667, 0.3608], ["N", 0.1667, 0.6667, 0.3477], ["N", 0.3333, 1.0, 0.3477], ["N", 0.1667, 0.1667, 0.3477], ["N", 0.3333, 0.5, 0.3477], ["N", 0.5, 0.8333, 0.3477], ["N", 0.5, 0.3333, 0.3477], ["N", 0.6667, 0.6667, 0.3477], ["N", 0.8333, 1.0, 0.3477], ["N", 0.6667, 0.1667, 0.3477], ["N", 0.8333, 0.5, 0.3477], ["N", 0.0, 0.8333, 0.3477], ["N", 1.0, 0.3333, 0.3477], ["H", 0.3333, 1.0, 0.3269], ["H", 0.1667, 0.1667, 0.3269], ["H", 0.3333, 0.5, 0.3269], ["H", 0.5, 0.8333, 0.3269], ["H", 0.6667, 0.6667, 0.3269], ["H", 0.6667, 0.1667, 0.3269], ["H", 0.8333, 0.5, 0.3269], ["H", 0.0, 0.8333, 0.3269], ["H", 1.0, 0.3333, 0.3269], ["Ga", 0.0042, 0.5001, 0.9997], ["Ga", 0.1661, 0.8296, 0.9998], ["Ga", 0.9937, 0.9932, 0.0008], ["Ga", 0.1645, 0.3285, 0.9987], ["Ga", 0.3316, 0.6677, 0.9986], ["Ga", 0.3317, 0.1647, 0.9994], ["Ga", 0.5005, 0.4998, 0.0008], ["Ga", 0.6618, 0.8296, 0.0012], ["Ga", 0.5024, 0.0008, 0.0011], ["Ga", 0.6673, 0.334, 0.0021], ["Ga", 0.8347, 0.6684, 0.0], ["Ga", 0.8353, 0.1673, 0.0001], ["N", 0.1674, 0.6654, 0.0133], ["N", 0.3319, 0.9988, 0.0126], ["N", 0.1636, 0.1625, 0.0125], ["N", 0.3311, 0.4985, 0.0117], ["N", 0.4959, 0.8312, 0.0137], ["N", 0.4978, 0.3317, 0.0133], ["N", 0.6667, 0.6646, 0.0136], ["N", 0.8302, 0.9981, 0.0134], ["N", 0.6695, 0.1681, 0.0138], ["N", 0.837, 0.5016, 0.0128], ["N", 0.0012, 0.8319, 0.0135], ["N", 0.0029, 0.3332, 0.0131], ["Ga", 0.1671, 0.6665, 0.0529], ["Ga", 0.3328, 0.9998, 0.0527], ["Ga", 0.1664, 0.1664, 0.0526], ["Ga", 0.3325, 0.5001, 0.0523], ["Ga", 0.4989, 0.8327, 0.0531], ["Ga", 0.4993, 0.333, 0.0532], ["Ga", 0.667, 0.6665, 0.0532], ["Ga", 0.8329, 0.0, 0.0531], ["Ga", 0.6674, 0.1667, 0.0533], ["Ga", 0.8347, 0.5009, 0.0528], ["Ga", 0.0004, 0.8331, 0.0531], ["Ga", 0.0007, 0.3335, 0.0528], ["N", 0.0, 0.5, 0.0661], ["N", 0.1667, 0.8333, 0.0661], ["N", 0.0, 0.0, 0.0661], ["N", 0.1667, 0.3333, 0.0661], ["N", 0.3333, 0.6667, 0.0661], ["N", 0.3333, 0.1667, 0.0661], ["N", 0.5, 0.5, 0.0661], ["N", 0.6667, 0.8333, 0.0661], ["N", 0.5, 0.0, 0.0661], ["N", 0.6667, 0.3333, 0.0661], ["N", 0.8333, 0.6667, 0.0661], ["N", 0.8333, 0.1667, 0.0661], ["Ga", 0.0, 0.5, 0.1061], ["Ga", 0.1667, 0.8333, 0.1061], ["Ga", 0.0, 0.0, 0.1061], ["Ga", 0.1667, 0.3333, 0.1061], ["Ga", 0.3333, 0.6667, 0.1061], ["Ga", 0.3333, 0.1667, 0.1061], ["Ga", 0.5, 0.5, 0.1061], ["Ga", 0.6667, 0.8333, 0.1061], ["Ga", 0.5, 0.0, 0.1061], ["Ga", 0.6667, 0.3333, 0.1061], ["Ga", 0.8333, 0.6667, 0.1061], ["Ga", 0.8333, 0.1667, 0.1061], ["N", 0.1667, 0.6667, 0.1191], ["N", 0.3333, 1.0, 0.1191], ["N", 0.1667, 0.1667, 0.1191], ["N", 0.3333, 0.5, 0.1191], ["N", 0.5, 0.8333, 0.1191], ["N", 0.5, 0.3333, 0.1191], ["N", 0.6667, 0.6667, 0.1191], ["N", 0.8333, 1.0, 0.1191], ["N", 0.6667, 0.1667, 0.1191], ["N", 0.8333, 0.5, 0.1191], ["N", 0.0, 0.8333, 0.1191], ["N", 1.0, 0.3333, 0.1191], ["Ga", 0.1667, 0.6667, 0.1591], ["Ga", 0.3333, 1.0, 0.1591], ["Ga", 0.1667, 0.1667, 0.1591], ["Ga", 0.3333, 0.5, 0.1591], ["Ga", 0.5, 0.8333, 0.1591], ["Ga", 0.5, 0.3333, 0.1591], ["Ga", 0.6667, 0.6667, 0.1591], ["Ga", 0.8333, 1.0, 0.1591], ["Ga", 0.6667, 0.1667, 0.1591], ["Ga", 0.8333, 0.5, 0.1591], ["Ga", 0.0, 0.8333, 0.1591], ["Ga", 1.0, 0.3333, 0.1591], ["N", 0.0, 0.5, 0.1722], ["N", 0.1667, 0.8333, 0.1722], ["N", 0.0, 0.0, 0.1722], ["N", 0.1667, 0.3333, 0.1722], ["N", 0.3333, 0.6667, 0.1722], ["N", 0.3333, 0.1667, 0.1722], ["N", 0.5, 0.5, 0.1722], ["N", 0.6667, 0.8333, 0.1722], ["N", 0.5, 0.0, 0.1722], ["N", 0.6667, 0.3333, 0.1722], ["N", 0.8333, 0.6667, 0.1722], ["N", 0.8333, 0.1667, 0.1722], ["Ga", 0.0, 0.5, 0.2121], ["Ga", 0.1667, 0.8333, 0.2121], ["Ga", 0.0, 0.0, 0.2121], ["Ga", 0.1667, 0.3333, 0.2121], ["Ga", 0.3333, 0.6667, 0.2121], ["Ga", 0.3333, 0.1667, 0.2121], ["Ga", 0.5, 0.5, 0.2121], ["Ga", 0.6667, 0.8333, 0.2121], ["Ga", 0.5, 0.0, 0.2121], ["Ga", 0.6667, 0.3333, 0.2121], ["Ga", 0.8333, 0.6667, 0.2121], ["Ga", 0.8333, 0.1667, 0.2121], ["N", 0.1667, 0.6667, 0.2252], ["N", 0.3333, 1.0, 0.2252], ["N", 0.1667, 0.1667, 0.2252], ["N", 0.3333, 0.5, 0.2252], ["N", 0.5, 0.8333, 0.2252], ["N", 0.5, 0.3333, 0.2252], ["N", 0.6667, 0.6667, 0.2252], ["N", 0.8333, 1.0, 0.2252], ["N", 0.6667, 0.1667, 0.2252], ["N", 0.8333, 0.5, 0.2252], ["N", 0.0, 0.8333, 0.2252], ["N", 1.0, 0.3333, 0.2252], ["H", 0.3333, 1.0, 0.246], ["H", 0.1667, 0.1667, 0.246], ["H", 0.3333, 0.5, 0.246], ["H", 0.5, 0.8333, 0.246], ["H", 0.6667, 0.6667, 0.246], ["H", 0.6667, 0.1667, 0.246], ["H", 0.8333, 0.5, 0.246], ["H", 0.0, 0.8333, 0.246], ["H", 1.0, 0.3333, 0.246], ["Zn", 0.5303, 0.2692, 0.7191], ["O", 0.1072, 0.6927, 0.8091], ["O", 0.5056, 0.6836, 0.8061], ["Zn", 0.3838, 0.7654, 0.7391], ["Zn", 0.7096, 0.2997, 0.7917], ["Ga", 0.8211, 0.495, 0.6319], ["O", 0.7982, 0.1584, 0.7066], ["O", 0.1876, 0.4813, 0.7991], ["O", 0.1616, 0.5218, 0.6546], ["O", 0.7903, 0.4638, 0.8678], ["O", 0.2998, 0.8776, 0.7597], ["O", 0.6794, 0.8188, 0.6095], ["Zn", 0.5987, 0.9976, 0.8454], ["Zn", 0.3238, 0.6331, 0.8945], ["O", 0.4974, 0.148, 0.9088], ["Zn", 0.4866, 0.4702, 0.8911], ["Zn", 0.4919, 0.3399, 0.6269], ["O", 0.8353, 0.6771, 0.9623], ["Zn", 0.5187, 0.3919, 0.7685], ["O", 0.3955, 0.929, 0.8463], ["O", 0.8156, 0.6574, 0.6094], ["Zn", 0.5025, 0.8492, 0.6341], ["Zn", 0.8029, 0.6017, 0.8947], ["O", 0.7814, 0.4888, 0.8104], ["Zn", 0.1061, 0.7598, 0.7385], ["Zn", 0.8293, 0.3347, 0.9496], ["O", 0.3448, 0.8699, 0.6546], ["O", 0.3301, 0.6798, 0.9603], ["O", 0.3263, 0.1605, 0.6131], ["Zn", 0.501, 0.6689, 0.9459], ["O", 0.1056, 0.1345, 0.7708], ["O", 0.1638, 0.3541, 0.6108], ["O", 0.8321, 0.8986, 0.6717], ["O", 0.3357, 0.1771, 0.9611], ["O", 0.6604, 0.5039, 0.6489], ["Zn", 0.8359, 0.2735, 0.8407], ["Ga", 0.5096, 0.6721, 0.843], ["O", 0.8459, 0.7878, 0.8915], ["O", 0.8567, 0.1792, 0.9625], ["O", 0.3412, 0.6849, 0.6119], ["O", 0.0034, 0.4302, 0.8496], ["O", 0.9902, 0.6679, 0.9191], ["Zn", 0.8005, 0.3175, 0.6892], ["Zn", 0.6365, 0.7823, 0.684], ["Zn", 0.1823, 0.2705, 0.6832], ["O", 0.2307, 0.0167, 0.8704], ["Zn", 0.3132, 0.1217, 0.9037], ["Ga", 0.6471, 0.286, 0.8873], ["O", 0.1694, 0.2563, 0.8419], ["O", 0.0055, 0.2048, 0.9056], ["Zn", 0.5076, 0.1764, 0.9472], ["Zn", 0.2816, 0.8708, 0.8812], ["O", 0.7153, 0.1581, 0.8706], ["Zn", 0.0497, 0.5093, 0.7842], ["O", 0.6644, 0.3345, 0.6107], ["O", 0.4281, 0.6333, 0.7548], ["O", 0.5088, 0.507, 0.9623], ["O", 0.1383, 0.5191, 0.912], ["O", 0.8362, 0.9397, 0.7337], ["Zn", 0.1634, 0.1905, 0.6288], ["Zn", 0.6915, 0.8225, 0.8915], ["O", 0.1279, 0.105, 0.7046], ["O", 0.4918, 0.5022, 0.6078], ["Zn", 0.1756, 0.6868, 0.6342], ["O", 0.8611, 0.1826, 0.6099], ["Zn", 0.2108, 0.1902, 0.7382], ["O", 0.4972, 0.6448, 0.907], ["O", 0.7007, 0.1454, 0.8162], ["O", 0.7947, 0.9318, 0.7885], ["Zn", 0.6365, 0.4429, 0.8389], ["Ga", 0.4678, 0.0471, 0.7534], ["O", 0.1454, 0.8009, 0.9623], ["Zn", 0.4354, 0.8759, 0.9412], ["O", 0.3083, 0.7907, 0.9128], ["O", 0.0182, 0.4891, 0.9617], ["Zn", 0.1707, 0.428, 0.8373], ["O", 0.1627, 0.8356, 0.6106], ["O", 0.9472, 0.7478, 0.7145], ["O", 0.5108, 0.0167, 0.6095], ["O", 0.6201, 0.8446, 0.8571], ["O", 0.5222, 0.2504, 0.8542], ["Zn", 0.0394, 0.8599, 0.8835], ["O", 0.406, 0.331, 0.733], ["Zn", 0.126, 0.1157, 0.9441], ["Ga", 0.3621, 0.5352, 0.7876], ["Ga", 0.8176, 0.1544, 0.9003], ["O", 0.2388, 0.7221, 0.7103], ["Zn", 0.2449, 0.7292, 0.8363], ["Ga", 0.0049, 0.3524, 0.633], ["O", 0.0026, 0.9964, 0.6138], ["O", 0.6805, 0.5928, 0.7633], ["O", 0.5441, 0.8576, 0.7084], ["Zn", 0.9556, 0.928, 0.7029], ["Zn", 0.9889, 0.8168, 0.6271], ["O", 0.2455, 0.4419, 0.705], ["O", 0.3205, 0.6173, 0.854], ["O", 0.9997, 0.8344, 0.7726], ["O", 0.9681, 0.9655, 0.9629], ["Zn", 0.0702, 0.3535, 0.9346], ["O", 0.6303, 0.4444, 0.91], ["Zn", 0.2184, 0.2055, 0.8053], ["O", 0.5485, 0.538, 0.8548], ["O", 0.6101, 0.003, 0.7579], ["O", 0.275, 0.0621, 0.8102], ["O", 0.9838, 0.4926, 0.6108], ["Zn", 0.7717, 0.0937, 0.7843], ["O", 0.524, 0.6656, 0.6524], ["O", 0.5179, 0.0247, 0.9642], ["Zn", 0.3291, 0.5185, 0.6331], ["O", 0.6697, 0.3421, 0.964], ["O", 0.3112, 0.3029, 0.9053], ["Zn", 0.8037, 0.9889, 0.949], ["Zn", 0.6876, 0.1682, 0.6281], ["Ga", 0.1396, 0.6531, 0.9385], ["O", 0.8306, 0.3423, 0.6509], ["O", 0.118, 0.9724, 0.9199], ["Zn", 0.4193, 0.5137, 0.7249], ["Ga", 0.703, 0.9965, 0.7268], ["Zn", 0.8247, 0.9918, 0.6279], ["Zn", 0.3583, 0.3532, 0.9439], ["O", 0.1715, 0.3039, 0.9602], ["Ga", 0.943, 0.9654, 0.7663], ["O", 0.9744, 0.662, 0.6504], ["Zn", 0.9529, 0.5794, 0.836], ["Ga", 0.1689, 0.5441, 0.693], ["Ga", 0.6463, 0.6477, 0.6264], ["O", 0.723, 0.406, 0.7154], ["Zn", 0.647, 0.747, 0.7774], ["O", 0.3421, 0.3461, 0.6551], ["O", 0.0901, 0.7138, 0.8659], ["Zn", 0.9908, 0.5111, 0.8869], ["O", 0.9802, 0.5832, 0.7575], ["O", 0.6791, 0.0116, 0.65], ["Zn", 0.1462, 0.2351, 0.8793], ["O", 0.7195, 0.979, 0.9143], ["O", 0.5961, 0.6048, 0.7044], ["O", 0.8712, 0.3054, 0.7727], ["Zn", 0.3383, 0.9931, 0.6266], ["O", 0.8182, 0.3197, 0.9109], ["Ga", 0.3672, 0.0867, 0.8421], ["Zn", 0.7473, 0.6041, 0.7245], ["Zn", 0.9635, 0.6324, 0.6879], ["Zn", 0.1747, 0.8812, 0.7925], ["Zn", 0.6834, 0.513, 0.9467], ["Zn", 0.8619, 0.6354, 0.78], ["Zn", 0.4022, 0.9108, 0.6917], ["Ga", 0.0001, 0.8119, 0.9431], ["O", 0.4535, 0.0721, 0.7159], ["Zn", 0.8764, 0.4011, 0.7387], ["O", 0.3819, 0.3824, 0.793], ["O", 0.984, 0.4783, 0.7028], ["O", 0.548, 0.2285, 0.7677], ["O", 0.0249, 0.2176, 0.6559], ["Zn", 0.5085, 0.4887, 0.6736], ["O", 0.6454, 0.827, 0.9643], ["Zn", 0.8479, 0.087, 0.6753]]}, "definitions": "The barrier for holes is the channel's valence edge less the insulator's, and that for electrons is the insulator's conduction edge less the channel's. By our own rule, the glass's valence edge passes over one filled level for every 20 anions, which in oxides usually puts it 0.2 to 0.7 eV under the highest, and with nitrogen can put it further. Its conduction edge passes over up to as many empty levels that are spread over fewer than ten atoms.", "run_times": ["r²SCAN and HSE06 on the channel's crystal (4 atoms): 11 s on 16 vCPUs (Intel Xeon).", "melt, quench and vibrations of the glass with PET-MAD, 6 runs (147 atoms): 1,848 to 3,832 s each on 4 vCPUs (AMD EPYC, Intel Xeon).", "r²SCAN relaxation of the glass in the DFT code, 6 runs (147 atoms): 253 to 1,046 s each on 16 vCPUs (Intel Xeon).", "levels of the glass in the DFT code, once with HSE06 and twice with dielectric-dependent PBE0, 6 runs (147 atoms): 1,104 to 1,417 s each on 16 vCPUs (Intel Xeon).", "melt and quench of the insulator on the channel with PET-MAD, 10 runs (324 atoms): 1,195 to 1,860 s each on 16 vCPUs (AMD EPYC, Intel Xeon).", "r²SCAN relaxation of the stack in the DFT code, 10 runs (414 atoms): 522 to 1,761 s each on 16 vCPUs (Intel Xeon)."]}